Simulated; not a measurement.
{"formula": "Na4Mn2O5", "space_group": "Fddd", "property": "relaxed structure and formation energy", "method": {"name": "r²SCAN+U (U = 1.7 eV on Mn)", "program": "dft", "known_error": "On oxides and halides with a U in our tests, it missed measured formation enthalpies by 0.03 eV per atom and volumes by 1% on average. Its competing phases and elements may have used one too. Put on one zero, their energies agreed within 0.13 meV per atom in nine of ten, but about one magnetic run in fifty ended in another state."}, "notes": ["A learned potential took the relaxation's first steps, and DFT finished it. No distortion of lower symmetry was looked for, except any that an order of spins or orbitals brings, so the crystal may be unstable against one.", "The hull is built from a list of measured and predicted phases of these elements, in the same method. Most of those were relaxed by a learned potential and then loosely by DFT, which in a few left the potential's cell as it was.", "The energies of the metals with a U, and of O₂, F₂ and Cl₂, each have a shift that is fitted to measured formation enthalpies.", "A label such as O1 counts that element's sites, in the structure's order.", "The formation energy is relative to bcc Na, Mn's fitted energy and O₂'s fitted energy.", "Our list of phases has no other structure of this formula, so none was compared.", "In our tests on oxides, the gap in r²SCAN with a U missed measured ones by 0.5 eV on average, and was about as often too wide as too narrow.", "r²SCAN+U can choose the wrong magnetic order, or give one to a crystal that really has none."], "caution": "Some of these results are doubtful; see the notes after them.", "values": {"formation_energy_eV_per_atom": -1.892, "energy_above_hull_meV_per_atom": 0, "band_gap_eV": 2.2, "gap_is_direct": false, "least_direct_gap_eV": 2.22, "density_g_per_cm3": 3.56, "volume_Å3_per_atom": 11.94, "magnetic_order": "antiferromagnetic", "kind_of_order_is_decided_in_this_method": true, "net_moment_μB_per_formula_unit": 0.0, "dimensions_of_bonding": 3, "is_polar": false, "nearest_neighbours_Å": {"Mn–O": 1.94, "Na–O": 2.26}, "neighbours": {"Na": "5 O at 2.26 to 2.39 Å [distorted NaO₅ square pyramid]", "Mn": "5 O (2 at 1.94, 2 at 1.96 and 1 at 2.07 Å) [MnO₅ square pyramid]", "O1": "2 Mn at 2.07 Å and 4 Na at 2.26 Å", "O2": "2 Mn at 1.94 Å (97° apart) and 4 Na (2 at 2.33 and 2 at 2.39 Å)", "O3": "2 Mn at 1.96 Å (97° apart) and 4 Na (2 at 2.34 and 2 at 2.38 Å)"}, "shortest_distances_of_other_pairs_Å": {"Na–Na": 2.83, "Mn–Mn": 2.92, "Na–Mn": 3.06}, "lowest_mixture_of_other_formulas": [{"formula": "NaMnO2", "space_group": "Pmmn", "share_of_atoms": 0.727, "formation_energy_eV_per_atom": -2.05, "structure_is_from": "the Materials Project"}, {"formula": "Na2O", "space_group": "Fm-3m", "share_of_atoms": 0.273, "formation_energy_eV_per_atom": -1.406, "structure_is_from": "the Materials Project"}], "energy_above_that_mixture_meV_per_atom": -18}, "measured": ["Measured at an unlisted temperature: a = 5.721 Å, b = 9.425 Å and c = 19.670 Å (Brachtel and Hoppe, Zeitschrift für anorganische und allgemeine Chemie, 1980; COD 1514225). The relaxed volume is 0.9% smaller. In the measured cell, the relaxed fractional coordinates put every atom within 0.02 Å of its measured place.", "Measured: volume 12.05 Å³/atom (diffraction)."], "structure": {"origin_choice": 2, "cell": {"a": 5.738, "b": 9.353, "c": 19.584}, "sites": [["Na", "32h", 0.1214, 0.3746, 0.4651], ["Mn", "16f", 0.125, 0.3462, 0.125], ["O", "8a", 0.125, 0.125, 0.125], ["O", "16g", 0.125, 0.125, 0.3096], ["O", "16g", 0.125, 0.125, 0.4414]], "relaxed_in": "r²SCAN+U (U = 1.7 eV on Mn)", "before_relaxation": {"source": "a measured one from the Crystallography Open Database", "space_group": "Fddd", "origin_choice": 2, "cell": {"a": 5.721, "b": 9.425, "c": 19.67}, "sites": [["Na", "32h", 0.1218, 0.3746, 0.4653], ["Mn", "16f", 0.125, 0.3444, 0.125], ["O", "8a", 0.125, 0.125, 0.125], ["O", "16g", 0.125, 0.125, 0.3099], ["O", "16g", 0.125, 0.125, 0.441]]}}, "notes_on_the_results": {"notes": ["Through its 5 O, Na shares edges with 5 Na and 3 Mn, and corners with 5 Na (Na–O–Na 77 to 180°) and 4 Mn. Through its 5 O, Mn shares edges with 6 Na and 2 Mn, and corners with 8 Na and 1 Mn (Mn–O–Mn 180°).", "The relaxed crystal is itself among the listed phases, and the Materials Project or the COD lists a sample in its space group.", "Occupations of the d shells' natural orbitals, out of 1 for each spin, with U = 1.7 eV on Mn: Mn, majority 1.00 × 3, 0.96, 0.46 and minority 0.25, 0.17, 0.10, 0.09 × 2.", "The electrons with a U may settle in several states, and this is the lowest that a search found in this cell.", "The band gap is indirect, from the zone-boundary point k = (0.5, 0.5, 0.5) to a point near k = (0.52, 0.04, 0.05). The least direct gap lies at a point near k = (0.51, 0.42, 0.08). Here k is in the reciprocal axes of the conventional cell."]}, "run_times": {"relaxation_and_ground_state": ["The learned potential PET-OMat, first guess at the structure, which DFT may not use (22 atoms): 9 s on 4 vCPUs (AMD EPYC).", "r²SCAN+U single point, 7 runs (22 atoms, spin-polarised): from 15 s (32 k-points) to 36 s (60 k-points, light settings) on 4 vCPUs (AMD EPYC), summing to 2.9 min.", "r²SCAN+U single point, 16 runs (spin-polarised): from 10 s (22 atoms, 96 k-points, light settings) to 37 s (44 atoms, 96 k-points) on 16 vCPUs (AMD EPYC), summing to 5.0 min.", "r²SCAN+U search for the lowest filling of the orbitals, 2 runs (22 atoms, 15 k-points, spin-polarised, light settings): 19 to 38 s each on 4 vCPUs (AMD EPYC).", "r²SCAN+U relaxation, 3 runs (spin-polarised): from 16 s (22 atoms, 32 k-points, 5 steps) to 28 s (44 atoms, 16 k-points, 5 steps) on 16 vCPUs (AMD EPYC), summing to 61 s.", "r²SCAN+U single point with band energies, 3 runs (22 atoms, 192 k-points, spin-polarised): from 21 s (bands at 30 k-points) to 36 s (bands at 40 k-points) on 16 vCPUs (AMD EPYC), summing to 91 s.", "Together these used 2.3 vCPU-hours."]}}